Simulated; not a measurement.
{"formula": "LaCu9Si4", "space_group": "I4/mcm", "property": "electric field gradients and quadrupole couplings", "method": {"name": "r²SCAN", "program": "dft", "known_error": "In our tests on 74 crystals, 83 quadrupole couplings of various elements lay typically 10% from the measured ones, and within 25% four times in five, though small ones can be far off."}, "notes": ["The gradients are for atoms at rest. Vzz is the tensor's principal value of largest size. A coupling is the size of eQVzz/h, for the isotope's tabulated quadrupole moment Q (Stone, IAEA, INDC(NDS)-0833, 2021). A site's number counts its element's sites in the structure's order."], "caution": "Some of these results are doubtful; see the notes after them.", "structure": {"cell": {"a": 8.07, "c": 11.522}, "sites": [["La", "4a", 0, 0, 0.25], ["Cu", "4d", 0, 0.5, 0], ["Cu", "16k", 0.0645, 0.2028, 0], ["Cu", "16l", 0.1235, 0.6235, 0.3181], ["Si", "16l", 0.1751, 0.6751, 0.1165]], "relaxed_in": "r²SCAN", "starting_structure": "a guess, made by putting other elements into another crystal's structure, and relaxing or resizing it with learned potentials"}, "values": {"sites": {"La": {"Vzz_1e21_V_per_m2": -1.15, "asymmetry": 0.0, "isotope": "139La", "quadrupole_coupling_size_MHz": 5.71, "highest_NQR_line_MHz": 1.22}, "Cu1": {"Vzz_1e21_V_per_m2": -3.63, "asymmetry": 0.23, "Vzz_axis": "at right angles to c", "isotope": "63Cu", "quadrupole_coupling_size_MHz": 19.3, "highest_NQR_line_MHz": 9.72}, "Cu2": {"Vzz_1e21_V_per_m2": -3.91, "asymmetry": 0.04, "Vzz_axis": "at right angles to c", "isotope": "63Cu", "quadrupole_coupling_size_MHz": 20.8, "highest_NQR_line_MHz": 10.4}, "Cu3": {"Vzz_1e21_V_per_m2": 2.12, "asymmetry": 0.65, "Vzz_axis": "at 52° to its shortest bond (to Si)", "isotope": "63Cu", "quadrupole_coupling_size_MHz": 11.3, "highest_NQR_line_MHz": 6.01}, "Si": {"Vzz_1e21_V_per_m2": 1.61, "asymmetry": 0.71}}}, "ground_state": {"method": "r²SCAN", "program": "dft", "energy_above_hull_meV_per_atom": 0, "magnetic_order": "none"}, "notes_on_the_results": {"notes": ["By Löwdin's projections, Cu1's d orbitals hold 9.73 electrons, and dxy + dx²−y² − (dxz + dyz)/2 − dz² is −0.08, with z along the axis of Vzz; Cu2's d orbitals hold 9.72 electrons, and dxy + dx²−y² − (dxz + dyz)/2 − dz² is −0.07, with z along the axis of Vzz; Cu3's d orbitals hold 9.72 electrons, and dxy + dx²−y² − (dxz + dyz)/2 − dz² is +0.01, with z along the axis of Vzz. These counts move charge from anions to cations, so they compare only between sites with like neighbours, and to about 0.03 electron. A positive imbalance makes Vzz more positive, but uneven p orbitals, which aren't counted, often outweigh it.", "At La and Si, a coarser mesh of k-points may change the gradient by up to a quarter, or by 0.04 × 10²¹ V/m² where it is small."]}, "run_times": {"this_property": ["r²SCAN single point with electric field gradients (28 atoms, 7×7×7 k-mesh): 29 s on 16 vCPUs (Intel Xeon).", "r²SCAN single point with electric field gradients (28 atoms, 5×5×5 k-mesh): 61 s on 4 vCPUs (Intel Xeon).", "r²SCAN single point (28 atoms, 6×6×6 k-mesh): 33 s on 16 vCPUs (Intel Xeon).", "Together these used 21 vCPU-minutes."]}}